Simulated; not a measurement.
{"subject": "GaAs with Sn on 6.25% of the As sites (1.4×10²¹ cm⁻³)", "series": ["Dopants on 6.25% of the As sites of GaAs (1.4×10²¹ cm⁻³)", "Sn on As in GaAs"], "host": {"name": "GaAs", "space_group": "F-43m", "conventional_vectors_ang": {"a": [5.668, 0.0, 0.0], "b": [0.0, 5.668, 0.0], "c": [0.0, 0.0, 5.668]}, "about": "Its lattice was relaxed beforehand in our DFT code, with r²SCAN.", "conduction_edge_at": "Γ", "valence_edge_at": "Γ"}, "cell": {"about": "One neutral dopant in a periodic cell with the undoped lattice, so the dopants form an ordered array, all of them substitutional, with no pairs, clusters or compensating defects. It doesn't show whether so much can be dissolved, or how much of it would be active in a real sample. In particular, one neutral dopant can't form a negative DX centre by taking another's electron.", "formula": "Ga16As15Sn", "nearest_dopants_apart_ang": 9.8, "vectors_ang": [[-5.668, 5.668, 5.668], [5.668, -5.668, 5.668], [5.668, 5.668, -5.668]]}, "structure": {"method": "r²SCAN in VASP 6.6.1 (our patched build), on a k-mesh of 3×3×3, through Γ, with our own optimiser. PBEsol first relaxed 6 starts with no symmetry in a cell of 64 atoms: the dopant on its site, with its neighbours moved out or in, with a bond broken in either of two ways, and shaken. r²SCAN then relaxed the lowest few there, each with the symmetry that it nearly had, and the best once more with no symmetry and a bond stretched. The lowest, and up to three others that might be lower at this concentration, were then relaxed in this cell. A form with less symmetry is taken only if it's lower by about 0.03 eV. In r²SCAN, a dopant whose valence differs from the replaced atom's began with a moment, and unless one is given lost it, or was lower without it. A hybrid's own relaxation, which wasn't run, might trap a carrier that this leaves free.", "site": "As site, beside 4 Ga", "point_group": "-43m", "keeps_the_site's_symmetry": true, "dopant's_move_ang": 0.0, "bonds_ang": ["Ga 2.554", "Ga 2.554", "Ga 2.554", "Ga 2.554"], "the_replaced_atom's_bonds_ang": ["Ga 2.454", "Ga 2.454", "Ga 2.454", "Ga 2.454"], "atoms_near_the_dopant_ang": ["Sn 0.000 0.000 0.000", "Ga -1.475 -1.475 -1.475", "Ga 1.475 1.475 -1.475", "Ga 1.475 -1.475 1.475", "Ga -1.475 1.475 1.475", "As 0.005 -2.856 2.856", "As 0.005 2.856 -2.856", "As -2.856 0.005 2.856", "As 2.856 2.856 -0.005", "As 2.856 -0.005 2.856", "As -2.856 2.856 0.005", "As -0.005 2.856 2.856", "As -0.005 -2.856 -2.856", "As 2.856 0.005 -2.856", "As 2.856 -2.856 0.005", "As -2.856 -0.005 -2.856", "As -2.856 -2.856 -0.005"]}, "lattice_strain": {"method": "r²SCAN in VASP 6.6.1 (our patched build): the doped cell's stress, less the undoped cell's and corrected for the plane waves' cutoff and the forces left on its atoms, over the host's stiffness. This is the strain that would free the cell, to first order, averaged over the dopant's orientations. It includes the free carriers' own effect. The bands below are at the undoped lattice, and the gap's further change is the undoped host's under this strain, in r²SCAN.", "known_error": "Against measured lattices, for 17 dopants in Si, Ge, diamond, GaAs, GaSb and two oxides, the median error in the strain over the dopants' density was 0.25 Å³, or 9%, with every sign right, which passed our check. In those oxides, Nb's in SrTiO₃ was 1% too large, and Sn's in In₂O₃ 37% too small. It has no layered host.", "mean_linear_strain_percent": 0.556, "linear_strain_over_the_dopants'_density_ang3": 4.05, "gap's_further_change_eV": -0.133}, "bands": {"method": "Each method is a self-consistent run in VASP 6.6.1 (our patched build) on the structure above, with a Gaussian smearing of 0.08 eV and no spin–orbit coupling. Our own script unfolds its orbitals by projecting them on the host's Bloch states. A doped cell's band edge is where most of the weight of the host's edge state has gone, so the dopant's own states may lie in the gap beyond it. Where the dopant splits degenerate states, an edge or valley is the mean of those that fold onto one k-point of the cell. Changes are from the same cell with no dopant, and an edge's own shift is against the mean potential at the cores of the host's atoms beyond the dopant's neighbours. A share on an atom is that of the weight within all the atoms' spheres. Carriers count as free where over half of their orbital (or 35%, if that gives a whole number of them) lies on the host's few states nearest the edge, or nearly all on its nearest dozen, and the edge itself holds some. Two filled orbitals that share one such state evenly count as one. The plane waves reach 430 eV, with the PAW files As_GW, Ga_d_GW and Sn_d. The undoped host's Fermi surface for that many carriers comes from fine k-meshes of its primitive cell, in the same method, at 0 K, and gives the rigid bands' values. The unfolded band's shift and slope at 4 pairs of k-points then give the values with the dopant, and those with the same carriers in a uniform background in its place. Those points lie away from the array's Bragg planes, on HSE06's surface for the nearest of 0.5, 1, 2 or 3 carriers in the cell. An ordered array also slows an orbital just by mixing in the host's states that it folds nearby, as a random alloy wouldn't. So the slope is divided by that which the same mixture of up to 14 of the nearest would have in the rigid bands. The Fermi level and the edges keep the array's repulsion between those states, except among nearly level ones, whose mean is taken. The optical mass is ne²/ε₀ωp², with ωp unscreened, so a measured plasma edge lies lower by about √ε∞. It has no enhancement by phonons. None of these functionals has the carriers' dynamical screening, which narrows a real doped crystal's gap, and only the hybrid has part of their exchange. The absorption edge is the lowest vertical transition that the carriers don't block, whether or not it's allowed, with no excitons or band tails. The band that holds no carriers is taken to shift as its edge does. The array folds host states near the valence edge onto each other, and the dopant's self-consistent potential mixes them. The scattering potential is the root-mean-square matrix element between those that first become nearly level, about 0.29 eV from the edge and 0.78 Å⁻¹ apart, times the cell's volume. Where a second band is nearly level at the same wavevector, the mean includes the element with it too, which may be zero by symmetry. In the Born approximation the rate of scattering between them goes as its square. It isn't a mobility, and says nothing of scattering between other states. It's left out where the dopant mixes them strongly with further levels. Levels are from the doped cell's valence edge, and their ranges are over the k-points that were run. The dopant's own are the states with over a quarter of their weight on it, within the energies that were looked at.", "known_error": "The masses missed our check against measured plasma energies: for 10 pairs of host and dopant, HSE06's median error was 32%, and the meta-GGAs' 19 to 34%. In HSE06, Mo in In₂O₃ got no mass, and counts as a miss. P in Ge was within 1%, Sn in In₂O₃ about 10% too light, C in GaAs 45% too heavy, and Nb in SrTiO₃ 65% too light. Two labs' masses for Al in ZnO themselves differ by a factor of 1.8. The rise of the absorption edge, or of the Fermi level over the valence edge, missed our check: for 10 donors in oxides and GaN, HSE06's was always above the measured one, by a median of 0.24 eV, or 82%, and the meta-GGAs' by 0.23 to 0.29 eV. It had the right order in 39 of the 41 pairs of one lab's samples that differ by over 0.05 eV. The gap's narrowing by carriers missed our check: for Si in β-Ga₂O₃ and Zn in GaAs, HSE06 gave only about 12% of that inferred from measurements, and the meta-GGAs about 5%. In our tests on F in ZnO and Al in Si, a cutoff of 620 eV with finer grids moved the meta-GGAs' change of gap, Fermi level and mass by at most 1%. For Al in 54 atoms of Si, a finer k-mesh moved HSE06's by 3%, 1% and under 1%. The array's shape matters. For 147 dopants in two shapes of cell, scaled to one concentration, r²SCAN's change of gap differed by a median of 0.012 eV (28% of it), and for one in ten by over 0.04 eV, or more than its own size. Between two shapes of cell, for 120 donors and acceptors in r²SCAN, the dopant's effect on the Fermi level differed by a median of 0.006 eV (2% of its depth), and for one in ten by over 0.04 eV (9%). Its effect on the mass differed by under 4% of the mass for nine in ten. ", "HSE06, a screened hybrid": {"k_mesh": "2×2×2, shifted off Γ", "spin": "It was run without spin.", "outcome": "Each dopant gives 1 free hole to the host's valence band, or 1.4×10²¹ cm⁻³.", "undoped_gap_eV": 1.3, "gap_change_eV": -0.204, "conduction_edge": {"shift_eV": 0.161, "weight_kept_percent": 88, "on_the_dopant_percent": 1.4}, "valence_edge": {"shift_eV": 0.365, "weight_kept_percent": 81, "on_the_dopant_percent": 15.0, "split_between": [{"shift_eV": -0.732, "weight_percent": 17}, {"shift_eV": 0.365, "weight_percent": 81}]}, "next_valleys": [{"band": "conduction", "at": "L", "from_the_edge_when_undoped_eV": 0.414, "change_eV": -0.047}], "free_holes": {"with_the_dopant": {"fermi_level_below_the_valence_edge_eV": 0.291, "fermi_level_below_the_conduction_edge_eV": 1.386, "optical_mass_in_electron_masses": 0.408, "unscreened_plasma_energy_eV": 2.15}, "undoped_in_a_uniform_background": {"gap_change_eV": -0.024, "fermi_level_below_the_valence_edge_eV": 0.358, "absorption_edge's_rise_eV": 0.61, "optical_mass_in_electron_masses": 0.424, "unscreened_plasma_energy_eV": 2.11}, "undoped_with_rigid_bands": {"fermi_level_below_the_valence_edge_eV": 0.354, "absorption_edge's_rise_eV": 0.63, "optical_mass_in_electron_masses": 0.423, "unscreened_plasma_energy_eV": 2.11, "states_at_the_fermi_level_per_eV_cm3": 6.2e+21}}, "band_at_the_fermi_surface": {"slope_over_the_undoped_band's": 1.04, "at_each_pair_of_k_points": [1.03, 1.07, 1.03, 1.03], "with_only_the_seven_nearest_put_down_to_the_array": 1.01, "with_the_array's_own_slowing": 0.87, "weight_kept_percent": 60, "on_the_dopant_percent": 18.0, "mostly_in_its_shell": "p", "on_the_replaced_atom_when_undoped_percent": 4.4}, "scattering_potential_for_holes_eV_ang3": 190.0, "notes": ["The mass with the dopant is rough, and may change much with the cell, since the band keeps only 60% of its weight at the sampled k-points."]}, "r²SCAN, a meta-GGA": {"k_mesh": "6×6×6, shifted off Γ", "spin": "It was run without spin.", "outcome": "Each dopant gives 1 free hole to the host's valence band, or 1.4×10²¹ cm⁻³.", "gap_change_eV": -0.172, "conduction_edge": {"shift_eV": 0.174, "weight_kept_percent": 89, "on_the_dopant_percent": 1.4}, "valence_edge": {"shift_eV": 0.346, "weight_kept_percent": 81, "on_the_dopant_percent": 15.0, "split_between": [{"shift_eV": -0.692, "weight_percent": 17}, {"shift_eV": 0.346, "weight_percent": 81}]}, "next_valleys": [{"band": "conduction", "at": "L", "from_the_edge_when_undoped_eV": 0.411, "change_eV": -0.044}], "free_holes": {"with_the_dopant": {"fermi_level_below_the_valence_edge_eV": 0.288, "fermi_level_below_the_conduction_edge_eV": 1.04, "absorption_edge's_rise_eV": 0.394, "optical_mass_in_electron_masses": 0.42, "unscreened_plasma_energy_eV": 2.12}, "undoped_in_a_uniform_background": {"gap_change_eV": 0.012, "fermi_level_below_the_valence_edge_eV": 0.346, "absorption_edge's_rise_eV": 0.636, "optical_mass_in_electron_masses": 0.434, "unscreened_plasma_energy_eV": 2.09}, "undoped_with_rigid_bands": {"fermi_level_below_the_valence_edge_eV": 0.348, "absorption_edge's_rise_eV": 0.627, "optical_mass_in_electron_masses": 0.43, "unscreened_plasma_energy_eV": 2.1, "states_at_the_fermi_level_per_eV_cm3": 6.4e+21}, "rigid_bands'_change_with_spin_orbit_coupling": {"fermi_level's_depth_eV": 0.102, "optical_mass_percent": 17}}, "band_at_the_fermi_surface": {"slope_over_the_undoped_band's": 1.02, "at_each_pair_of_k_points": [1.02, 1.05, 1.02, 1.01], "with_only_the_seven_nearest_put_down_to_the_array": 1.0, "with_the_array's_own_slowing": 0.85, "weight_kept_percent": 60, "on_the_dopant_percent": 18.0, "mostly_in_its_shell": "p", "on_the_replaced_atom_when_undoped_percent": 4.5}, "scattering_potential_for_holes_eV_ang3": 170.0, "notes": ["The mass with the dopant is rough, and may change much with the cell, since the band keeps only 60% of its weight at the sampled k-points."]}, "TASK, a meta-GGA made for band gaps": {"k_mesh": "6×6×6, shifted off Γ", "spin": "It was run without spin.", "outcome": "Each dopant gives 1 free hole to the host's valence band, or 1.4×10²¹ cm⁻³.", "gap_change_eV": -0.219, "conduction_edge": {"shift_eV": 0.178, "weight_kept_percent": 90, "on_the_dopant_percent": 1.1}, "valence_edge": {"shift_eV": 0.397, "weight_kept_percent": 80, "on_the_dopant_percent": 16.0, "split_between": [{"shift_eV": -0.718, "weight_percent": 18}, {"shift_eV": 0.397, "weight_percent": 80}]}, "next_valleys": [{"band": "conduction", "at": "L", "from_the_edge_when_undoped_eV": 0.34, "change_eV": -0.034}], "free_holes": {"with_the_dopant": {"fermi_level_below_the_valence_edge_eV": 0.291, "fermi_level_below_the_conduction_edge_eV": 1.61, "optical_mass_in_electron_masses": 0.411, "unscreened_plasma_energy_eV": 2.15}, "undoped_in_a_uniform_background": {"gap_change_eV": 0.013, "fermi_level_below_the_valence_edge_eV": 0.362, "absorption_edge's_rise_eV": 0.637, "optical_mass_in_electron_masses": 0.424, "unscreened_plasma_energy_eV": 2.11}, "undoped_with_rigid_bands": {"fermi_level_below_the_valence_edge_eV": 0.364, "absorption_edge's_rise_eV": 0.627, "optical_mass_in_electron_masses": 0.421, "unscreened_plasma_energy_eV": 2.12, "states_at_the_fermi_level_per_eV_cm3": 6.1e+21}}, "band_at_the_fermi_surface": {"slope_over_the_undoped_band's": 1.02, "at_each_pair_of_k_points": [1.02, 1.06, 1.01, 1.01], "with_only_the_seven_nearest_put_down_to_the_array": 1.0, "with_the_array's_own_slowing": 0.85, "weight_kept_percent": 59, "on_the_dopant_percent": 19.0, "mostly_in_its_shell": "p", "on_the_replaced_atom_when_undoped_percent": 4.5}, "scattering_potential_for_holes_eV_ang3": 200.0, "dopant's_own_levels": [{"shell": "p", "lies": "in the valence band", "mean_eV": -0.87, "range_eV": [-1.04, -0.73], "filled_percent": 100, "on_the_dopant_percent": 28}], "energies_looked_at_eV": [-1.1, 4.2], "notes": ["The mass with the dopant is rough, and may change much with the cell, since the band keeps only 59% of its weight at the sampled k-points."]}, "LAK, a meta-GGA made for gaps and bonding": {"k_mesh": "6×6×6, shifted off Γ", "spin": "It was run without spin.", "outcome": "Each dopant gives 1 free hole to the host's valence band, or 1.4×10²¹ cm⁻³.", "gap_change_eV": -0.235, "conduction_edge": {"shift_eV": 0.153, "weight_kept_percent": 86, "on_the_dopant_percent": 1.1, "split_between": [{"shift_eV": 0.153, "weight_percent": 86}, {"shift_eV": 0.798, "weight_percent": 8}]}, "valence_edge": {"shift_eV": 0.387, "weight_kept_percent": 78, "on_the_dopant_percent": 17.0, "split_between": [{"shift_eV": -0.663, "weight_percent": 20}, {"shift_eV": 0.387, "weight_percent": 78}]}, "next_valleys": [{"band": "conduction", "at": "L", "from_the_edge_when_undoped_eV": 0.276, "change_eV": -0.029}], "free_holes": {"with_the_dopant": {"fermi_level_below_the_valence_edge_eV": 0.274, "fermi_level_below_the_conduction_edge_eV": 1.444, "optical_mass_in_electron_masses": 0.437, "unscreened_plasma_energy_eV": 2.08}, "undoped_in_a_uniform_background": {"gap_change_eV": 0.001, "fermi_level_below_the_valence_edge_eV": 0.34, "absorption_edge's_rise_eV": 0.599, "optical_mass_in_electron_masses": 0.451, "unscreened_plasma_energy_eV": 2.05}, "undoped_with_rigid_bands": {"fermi_level_below_the_valence_edge_eV": 0.342, "absorption_edge's_rise_eV": 0.6, "optical_mass_in_electron_masses": 0.448, "unscreened_plasma_energy_eV": 2.06, "states_at_the_fermi_level_per_eV_cm3": 6.5e+21}}, "band_at_the_fermi_surface": {"slope_over_the_undoped_band's": 1.02, "at_each_pair_of_k_points": [1.01, 1.06, 1.01, 1.01], "with_only_the_seven_nearest_put_down_to_the_array": 0.99, "with_the_array's_own_slowing": 0.84, "weight_kept_percent": 57, "on_the_dopant_percent": 20.0, "mostly_in_its_shell": "p", "on_the_replaced_atom_when_undoped_percent": 4.4}, "scattering_potential_for_holes_eV_ang3": 190.0, "dopant's_own_levels": [{"shell": "p", "lies": "in the valence band", "mean_eV": -0.81, "range_eV": [-0.97, -0.68], "filled_percent": 100, "on_the_dopant_percent": 28}], "energies_looked_at_eV": [-1.1, 3.9], "notes": ["The mass with the dopant is rough, and may change much with the cell, since the band keeps only 57% of its weight at the sampled k-points."]}}, "repeat_in_a_second_code": {"method": "This case was drawn to be run in PBEsol in both VASP and Quantum ESPRESSO 7.5 (PseudoDojo's norm-conserving potentials, at 90 Ry), on the same structure and k-points. That tests the programs and potentials, and not the functional or our unfolding, since both take VASP's weights. Nor are these strains predictions, as the atoms aren't at rest in PBEsol.", "gap_change_eV": {"VASP": -0.134, "Quantum ESPRESSO": -0.13, "difference_percent": 3}, "valence_band's_slope_over_the_undoped_one's": {"VASP": 1.024, "Quantum ESPRESSO": 1.026, "difference_percent": 0}, "scattering_potential_for_holes_eV_ang3": {"VASP": 159, "Quantum ESPRESSO": 159, "difference_percent": 0}, "linear_strain_over_the_dopants'_density_ang3": {"VASP": 3.51, "Quantum ESPRESSO": 3.58, "difference_percent": 2}}, "run_times": ["PBEsol bands of the doped cell in Quantum ESPRESSO (32 atoms): 577 s on 32 vCPUs (Intel Xeon).", "PBEsol bands of the undoped cell in Quantum ESPRESSO (32 atoms): 461 s on 32 vCPUs (Intel Xeon)."]}